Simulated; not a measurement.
{"formula": "YPd5Au2", "space_group": "I4/mmm", "property": "optical response and colour of a metal", "method": {"name": "r²SCAN", "program": "dft", "known_error": "In our tests on 21 metals, its reflectance near 633 nm missed the measured one by 4 percentage points in the median, but by 19 to 28 in copper, TiN and AuAl₂, and in an earlier test by 38 in VN."}, "notes": ["The spectrum is that of independent particles, without local fields or spin–orbit coupling. The free electrons' damping isn't calculated, but taken as 0.1 eV. The transitions between bands are smeared by 0.1 eV, and their lifetimes, which would smooth peaks and dips, are left out.", "A reflectance is a flat surface's at normal incidence, and the colour is that of its mirror reflection in daylight. They and ε are means over polarisations. The film is free-standing and has that mean ε, and the sunlight is AM1.5G. The sphere is far smaller than the wavelength, and a value for a range is a mean over photon energy.", "r²SCAN puts the filled d bands of Au too high, so any transitions from them begin too low, in a true metal by some tenths of an eV.", "The lowest plasmon is taken as the first energy at which ε₁ rises through zero with an ε₂ under 2, or under 5 if that zero is sharp."], "caution": "The crystal's structure or ground state is in some doubt; see the notes after the results.", "values": {"unscreened_plasma_energy_of_free_electrons_eV": 3.97, "polarisation_of_plasmon_and_onset": "none, as they are those of the mean ε", "lowest_plasmon_eV": null, "interband_onset_eV": null, "reflectance_percent": {"450 nm": 53, "550 nm": 55, "633 nm": 59, "650 nm": 60}, "permittivity_at_633_nm": {"ε1": -4.3, "ε2": 22}, "interband_ε2": {"0.5 eV": 39, "0.75 eV": 50, "1 eV": 50, "1.25 eV": 36, "1.5 eV": 26, "2 eV": 21, "3 eV": 13, "5 eV": 7.1}, "plasmonic_quality_−ε1/ε2_at_633_nm": 0.2, "colour_CIELAB": {"L*": 79, "a*": 2, "b*": 3, "C*": 4}, "sunlight_absorbed_by_an_opaque_piece_percent": 40, "daylight_through_a_10_nm_film_percent": 24, "width_of_hyperbolic_range_eV": 0.0, "absorption_of_a_small_sphere_in_water_um2_per_um3": {"400 to 700 nm": 16, "700 to 1350 nm": 4.5}, "mean_interband_ε2_from_800_to_2500_nm": 42}, "structure": {"cell": {"a": 4.101, "c": 15.896}, "sites": [["Y", "2a", 0, 0, 0], ["Pd", "2b", 0, 0, 0.5], ["Pd", "8g", 0, 0.5, 0.1269], ["Au", "4e", 0, 0, 0.2517]], "relaxed_in": "r²SCAN", "starting_structure": "a calculated one from the Alexandria database"}, "ground_state": {"method": "r²SCAN", "program": "dft", "energy_above_hull_meV_per_atom": 17, "magnetic_order": "none"}, "notes_on_the_results": {"notes": ["The free electrons' plasma energy is 3.97 eV (4.0 across c and 3.9 along c). The mean ε₁ first rises through zero at 0.52 eV, but with an ε₂ of 51 that is too damped to count as a plasmon. The mean ε has no plasmon up to 24 eV.", "Up to 8 eV, the mean ε₂ of the transitions between bands has a local peak of 49 at 0.8 eV. It is already over 1 at 0.3 eV, the lowest energy that is looked at, so no onset is given.", "The absorption of a small sphere of it in water has no strong, clear peak between 0.5 and 5 eV, but rises to 70 μm² per μm³ by 5 eV. The sphere's plasmon needs ε₁ near −3.5 and a small ε₂.", "From 1.56 eV to 1.85 eV, ε₁ is negative for one polarisation and positive for another. But to count as hyperbolic it has to be larger in size than ε₂ in both, and no such range is 0.05 eV wide. Within that stretch it comes nearest at 1.68 eV, where ε is −4.6 + 26i across c and 3.2 + 24i along c.", "The remaining notes are on the crystal's structure and ground state.", "Another structure of this formula, one from Alexandria in space group Pbam, lies 10 meV per atom below the crystal."]}, "run_times": {"this_property": ["r²SCAN single point with independent-particle optics (8 atoms, 512 k-points, 141 bands, k·p interpolation between the k-points): 3.0 min on 4 vCPUs (Intel Xeon)."]}}